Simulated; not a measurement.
{"formula": "AlPO4", "space_group": "C2/c", "property": "orbital make-up of the electronic states", "method": {"name": "r²SCAN, with Löwdin's projections of the states", "program": "our DFT code", "known_error": "In our tests on 61 crystals, our DFT code and VASP agreed within 0.05 eV on a centre and 1 point on a share nine times in ten, but another choice of orbitals often changes a share by 10 to 60% of itself, and typically moves a centre by 0.1 eV, or by 0.3 for an early metal's d and 0.7 for a metal's p."}, "notes": ["Our DFT code projects the states on free atoms' orbitals, made orthogonal by Löwdin's method, and our own script averages over energy, so counts and shares are approximate.", "A shell's centre is the mean energy of the middle 80% of its filled states, over all its element's atoms, and its marks are the means around their 10% and 90% points. Its count includes its share of the bonds, so a formally empty shell has one too.", "What a shell has below the lowest energy that is counted, as in the 2s bands of N, O and F, is left out, so its count can be short.", "Energies are from the valence-band top, and states are counted down to −12 eV. A shell may have gaps between its marks, so its centre is a mean and needn't be a level. Weight in a distant band can pull a mark far out, and the centre too.", "The shares of the highest filled and the lowest empty state are means over any states that are degenerate with them. Those within 0.3 eV can differ, since a flatter band nearby can outweigh that state.", "The remaining notes are on the crystal's structure and ground state.", "A real form can lie above another if it is made at high pressure or temperature. DFT can also misrank two forms, as r²SCAN puts rutile above anatase, and hcp Co above bcc.", "The gap in r²SCAN is typically 20 to 30% too narrow, by our tests."], "caution": "Some of these results are doubtful; see the notes after them.", "values": {"filled_shells": {"Al 3p": {"electrons_per_atom": 0.7, "centre_eV": -4.3, "lower_mark_eV": -7.5, "upper_mark_eV": -1.2}, "P 3p": {"electrons_per_atom": 1.1, "centre_eV": -5.13, "lower_mark_eV": -6.6, "upper_mark_eV": -2.2}, "O 2p": {"electrons_per_atom": 5.1, "centre_eV": -2.65, "lower_mark_eV": -6.7, "upper_mark_eV": -0.3}}, "shares_within_0.3_eV_of_the_valence_band_top_percent": {"O 2p": 99, "the rest": 1}, "shares_within_0.3_eV_of_the_conduction_band_bottom_percent": {"Al 3p": 8, "O 2p": 4, "P 3p": 1, "the rest": 88}, "shares_of_the_highest_filled_state_percent": {"O 2p": 99, "the rest": 1}, "shares_of_the_lowest_empty_state_percent": {"O 2p": 3, "Al 3p": 1, "the rest": 97}}, "structure": {"cell": {"a": 13.803, "b": 12.787, "c": 18.654, "beta": 90.06}, "sites": [["Al", "8f", 0.1115, 0.0385, 0.3342], ["Al", "8f", 0.1163, 0.227, 0.0613], ["Al", "8f", 0.229, 0.0953, 0.5507], ["P", "8f", 0.1121, 0.2303, 0.438], ["P", "8f", 0.1163, 0.034, 0.1657], ["P", "8f", 0.2293, 0.097, 0.9456], ["O", "8f", 0.0054, 0.258, 0.4456], ["O", "8f", 0.0098, 0.0034, 0.1567], ["O", "8f", 0.1281, 0.162, 0.3717], ["O", "8f", 0.1347, 0.1411, 0.1321], ["O", "8f", 0.1433, 0.0399, 0.2447], ["O", "8f", 0.1447, 0.1721, 0.5055], ["O", "8f", 0.1551, 0.1679, 0.9823], ["O", "8f", 0.1693, 0.3312, 0.4291], ["O", "8f", 0.1788, 0.049, 0.6298], ["O", "8f", 0.1836, 0.0514, 0.8782], ["O", "8f", 0.1817, 0.3405, 0.0762], ["O", "8f", 0.239, 0.4903, 0.0035]], "relaxed_in": "r²SCAN", "starting_structure": "a measured one from the Crystallography Open Database"}, "ground_state": {"method": "r²SCAN", "program": "our DFT code", "energy_above_hull_meV_per_atom": 23, "magnetic_order": "none"}, "notes_on_the_results": {"notes": ["The rest of the states lies in shells that aren't named, such as most elements' outer s, or in no orbital, as between the atoms. At the conduction-band bottom it is so large that the named shells are a poor description.", "The remaining notes are on the crystal's structure and ground state.", "The crystal lies 23 meV per atom above another structure of this formula, a measured one (COD 9010367) in space group P3_121."]}, "run_times": {"this_property": ["Our DFT code, r²SCAN single point with density of states (72 atoms, 3×3×3 k-mesh, 108-point k-mesh for the density of states): 3.9 min on 16 vCPUs (Intel Xeon)."]}}